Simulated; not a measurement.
{"formula": "AgCd2GaS4", "space_group": "I-42m", "property": "lattice thermal conductivity", "of": {"temperature_K": 600}, "method": {"name": "the phonons' Boltzmann equation with three-phonon, four-phonon and isotope scattering, and wave-like tunnelling between branches, on forces from r²SCAN", "program": "The DFT code, phono3py 4.13 and FourPhonon 1.3, with our own scripts for the force constants", "known_error": "In our tests near 300 K, some in PBEsol, crystals that were too anharmonic for this method or had imaginary modes came out at 0.3 to 4 times the measured value."}, "notes": ["The crystal is taken as perfectly ordered, and any mixing of its elements on one kind of site, as in a solid solution, would usually lower the conductivity, and greatly if their masses differ widely.", "Wavevectors q are in the reciprocal axes of the conventional cell.", "The remaining notes are on the crystal's structure and ground state.", "r²SCAN puts Cu's and Ag's filled d levels too high, so such a compound's gap is typically 0.6 to 1.1 eV too narrow, and can close."], "caution": "Some of these results are doubtful; see the notes after them.", "structure": {"cell": {"a": 5.829, "c": 11.036}, "sites": [["Ag", "2a", 0, 0, 0], ["Cd", "4d", 0, 0.5, 0.25], ["Ga", "2b", 0, 0, 0.5], ["S", "8i", 0.2292, 0.2292, 0.3834]], "relaxed_in": "r²SCAN", "starting_structure": "a calculated one from the Alexandria database"}, "values": {"conductivity_W_per_m_K": null}, "ground_state": {"method": "r²SCAN", "program": "dft", "energy_above_hull_meV_per_atom": 1, "magnetic_order": "none"}, "notes_on_the_results": {"notes": ["The conductivity isn't settled, since in displacements as large as thermal motion's at 600 K the cubic forces are 31.6% of the harmonic ones, and we trust force constants of the lattice at rest only up to 30%. Its phonons' widths are on average 5.7% of their frequencies. The fitted force constants give no imaginary phonon.", "The solution itself came to 0.99 W/(m K), as a mean over directions. That and the figures below may be far off, and count as no values. In our tests, crystals that were too anharmonic mostly came out at 0.4 to 0.9 times their measured conductivities, but CuI at 4 times. The force constants were fitted to the forces in 140 randomly displaced supercells, with Born charges found by perturbation theory with r²SCAN.", "By direction, the solution came to 0.98 W/(m K) in the plane of a and b, and 1.00 along c.", "The heat capacity is 1.73 MJ/(m³ K). In displacements as large as classical thermal motion's, the cubic forces are 32% of the harmonic ones. The strongest bonds set that figure, which says little of a loosely held atom. Over all the modes, most of which carry little heat, the phonons' widths are on average 5.7% of their frequencies, and would be 2.8% without four-phonon scattering. Four-phonon collisions make 41% of the scattering of those that carry the heat.", "Half of the heat is carried by phonons below 24 cm⁻¹, and nine tenths below 77, in a spectrum that reaches 361 and whose widest gap runs from 168 to 211. Half is carried by free paths of over 28 nm, in modes that hold 0.40% of the heat capacity. Half is carried by phonons that are faster than 1.9 km/s, and half by those that live longer than 15 ps. These medians follow whichever modes still carry the heat, so more scattering can raise them.", "By frequency, in steps of 20 cm⁻¹ from zero, the shares of the heat are 33, 41, 9, 9, 2, 1 and 1%, with 5% above 140. By branch, counted from the lowest at each wavevector, the first 6 carry 35, 30, 12, 2, 3 and 3%, and the other 18 together 15%.", "These are the 8 modes with the largest shares of the heat on this mesh of 1,210 wavevectors, each with its number of equivalent wavevectors, its frequency, speed and lifetime, and their joint share: branch 2 at q = (1/11, 0, 0), ×4, 12 cm⁻¹, 2.2 km/s, 85 ps, 6.0%; branch 1 at q = (1/11, 0, 0), ×4, 11 cm⁻¹, 2.1 km/s, 82 ps, 5.2%; branch 1 at q = (1/11, 0, 1/5), ×8, 12 cm⁻¹, 1.5 km/s, 74 ps, 4.6%; branch 2 at q = (1/11, 0, 1/5), ×8, 21 cm⁻¹, 2.3 km/s, 28 ps, 4.2%; branch 3 at q = (1/11, 0, 0), ×4, 21 cm⁻¹, 4.0 km/s, 15 ps, 3.7%; branch 1 at q = (2/11, 1/11, 1/5), ×16, 23 cm⁻¹, 2.0 km/s, 19 ps, 3.0%; branch 2 at q = (1/11, 1/11, 0), ×4, 19 cm⁻¹, 2.4 km/s, 37 ps, 2.7%; branch 3 at q = (0, 0, 1/5), ×2, 24 cm⁻¹, 3.8 km/s, 20 ps, 2.6%. The modes nearest Γ also stand for the longer waves that the mesh misses, so their shares, and those of the lowest frequencies, depend on the mesh. The four-phonon rates are sampled at random, so the lifetime and share of a mode that is scattered mostly that way can be far off.", "It would be 93% higher without four-phonon scattering, the same with one isotope of each element, and the same by relaxation times, which treat every collision as resisting the flow. The rise without four-phonon scattering is more than those collisions' share suggests, partly since it rests on modes with little other scattering, which are sampled coarsely. Tunnelling between modes gives 14% of it, or 0.14 W/(m K), which is left out of the shares of the heat above. Our own correction for the longest sound waves, which phono3py's mesh samples poorly, gives 14% of the conductivity. In grains of 100 nm, whose walls scatter every phonon, it is 0.74 W/(m K), or 75% as much. Of the heat in those grains, tunnelling aside, half is carried below 32 cm⁻¹ and nine tenths below 96, and the lowest three branches carry 67%. Tunnelling isn't calculated again for the mean values without four-phonon scattering, with one isotope of each element and in grains, but is held at 0.14 W/(m K).", "By the fitted force constants, the lowest optical mode at Γ is 42 cm⁻¹, moving the atoms mostly perpendicular to c, with 52% of its kinetic energy on Ag, 35% on Cd and 12% on S; and the lowest mode of the waves that double the cell, at q = (1/2, 1/2, 0), is 37 cm⁻¹, with 44% of its kinetic energy on Ag, 39% on Cd and 16% on S. Under 40 cm⁻¹ the fit can be off by tens of cm⁻¹, and can hide a weak instability.", "At 600 K its phonons are strongly damped. Heat then also shifts their frequencies, which is left out, and can change the value by a third or more.", "A separate calculation of its harmonic spectrum, by frozen waves, found no imaginary mode at its own wavevectors."]}, "run_times": {"this_property": ["Drawing of randomly displaced supercells: 1 s on 4 vCPUs (AMD EPYC).", "r²SCAN single point, 80 runs: from 9 s (32 atoms, 12 k-points) to 26 s (40 atoms, 16 k-points) on 16 vCPUs, summing to 18 min.", "r²SCAN single point, 64 runs: from 18 s (24 atoms, 12 k-points) to 44 s (32 atoms, 9 k-points) on 4 vCPUs (AMD EPYC), summing to 26 min.", "r²SCAN DFPT permittivity and Born charges with their ground state (8 atoms, 147 k-points, further k-points of its own for the field's response): 33 s on 16 vCPUs (AMD EPYC).", "phono3py and FourPhonon, phonon Boltzmann transport with three-phonon scattering and randomly sampled four-phonon processes, after a fit of force constants to given forces (8 atoms, 1,210 three-phonon q-points): 3.4 min on 16 vCPUs (AMD EPYC).", "Together these used 7.7 vCPU-hours."]}}